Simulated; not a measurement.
{"formula": "Ti5Te4", "space_group": "I4/m", "property": "magnetic ground state among collinear orders", "method": {"name": "r²SCAN", "program": "dft", "known_error": "On metals with no moment on V to Ni or in an f shell in our tests, it told rightly whether a magnet has a net moment or is an antiferromagnet in 4 of 7, gave moments to 7 of 18 that have no magnetic order, and made weak magnets' moments several times too large."}, "notes": ["The moments are spins alone, and a site's is that within a sphere whose radius is about 0.4 of its atom's shortest bond.", "A label such as Ti2 counts that element's sites, in the structure's order.", "The values with spin–orbit coupling rest on a further run, with no atom moved and the spins started along c. All the others leave it out."], "caution": "Some of these results are doubtful; see the notes after them.", "structure": {"cell": {"a": 10.304, "c": 3.928}, "sites": [["Ti", "2a", 0, 0, 0], ["Ti", "8h", 0.3184, 0.3927, 0], ["Te", "8h", 0.0684, 0.2723, 0]], "relaxed_in": "r²SCAN", "starting_structure": "a measured one from the Crystallography Open Database"}, "values": {"magnetic_order": "antiferromagnetic", "kind_of_order_is_decided_in_this_method": true, "net_moment_μB_per_formula_unit": 0.0, "site_moments_μB": {"Ti2": [1.18, -1.18, 1.09, -1.09]}, "with_spin_orbit": {"sizes_of_spin_moments_μB": {"Ti": {"from": 0.0, "to": 1.18}}}, "without_it_on_the_same_k_points": {"sizes_of_spin_moments_μB": {"Ti": {"from": 0.0, "to": 1.18}}}, "list_of_orders": [{"order": "the ground state's order (spins opposed in none of the Ti2–Ti2 pairs at 3.07 Å, half at 3.81 Å and half at 5.27 Å)", "energy_meV_per_magnetic_atom": -105}, {"order": "spins opposed in all of the Ti2–Ti2 pairs at 3.07 Å, half at 3.81 Å and half at 5.27 Å (0.9 μB on only 4/5 of the Ti)", "energy_meV_per_magnetic_atom": -51}, {"order": "spins opposed in none of the Ti2–Ti2 pairs at 3.07 Å, all at 3.81 Å and all at 5.27 Å (0.2 to 0.7 μB on Ti)", "energy_meV_per_magnetic_atom": -10.3}, {"order": "spins opposed in all of the Ti2–Ti2 pairs at 3.07 Å, none at 3.81 Å and all at 5.27 Å (0.6 μB on only 4/5 of the Ti)", "energy_meV_per_magnetic_atom": -10.1}, {"order": "parallel spins (0.4 to 0.8 μB on Ti)", "energy_meV_per_magnetic_atom": 0}]}, "ground_state": {"method": "r²SCAN", "program": "dft", "energy_above_hull_meV_per_atom": 0}, "notes_on_the_results": {"notes": ["By their coarse meshes of k-points, the list's energies can be several meV off.", "Its volume ends 7% larger than in the measured structure from which it began, which is beyond the usual error.", "Spins are parallel out to 3.07 Å, and opposed in half of the Ti2–Ti2 pairs at 3.81 Å and in all at 3.93 Å. Only some starts reach its moments, and DFT often gives such a metal moments that the real one lacks, so this one's may not be real.", "This is the lowest state found from 18 collinear starts. The list's distances and energies, per magnetic atom, are from rougher runs with fewer k-points, on one structure close to the final one. With the two compared states relaxed and with the full k-points, this state lies 52 meV per magnetic atom below the state without moments. The list leaves out further states, from −10.1 up. The atoms that count as magnetic here are 4/5 of the Ti.", "In its magnetic order, a distortion strains the crystal by up to 1.6% and shifts atoms by up to 0.07 Å, which is averaged out in the structure that is given. Before that averaging, half of Ti2 has 5 Te at 2.81 to 2.85 Å and half has 5 Te at 2.83 to 2.89 Å."]}}